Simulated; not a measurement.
{"material": "Ru(0001) on NaTaO₃(120) (orthorhombic perovskite structure)", "family": "metal films on oxides and halides", "design": {"metal": "Ru(0001)", "substrate": "NaTaO3(120)"}, "interface": "Ru(0001) on NaTaO₃(120) (orthorhombic perovskite structure)", "metal_structure": "hcp", "model": "A clean film on a clean face, at 0 K. It is strained to a common cell with at least six of its atoms to a layer, and never to a smaller one or a multiple of that, even where the two lattices match, so it usually meets the face at many different sites. The work of adhesion is the work to part them, or twice the metal's surface energy if that is less. The contact angle follows from it by the Young–Dupré equation.", "method": "r²SCAN+rVV10 with PAW at 450 eV, in the DFT code. The learned potential PET-MAD searched for the face's reconstruction and the film's placing, and DFT relaxed the lowest that it found, with the ceramic's lower half held and the film's outer layers rigid. There is no dipole correction. Each material's crystal and surface energy, and an insulator's band edges, were calculated once beforehand, and aren't among this design's timed runs.", "check_against_measurements": {"summary": "The work of adhesion was compared with published wetting, mostly read at second hand (Harding 1970, Ogino 1973, Li 1992, Gladkikh 2015, and others). Nearly all is of liquid drops, whose works were divided by 0.78, the median ratio of the liquids' measured tensions to the calculated surface energies. On 46 pairs, changes were 0.73 J/m² off, against 0.84 for predicting none, but changes of substrate alone were no better than predicting none, and Fe, Co and Ni on silica came out about 1 J/m² too low. So the least change is supported only for a change of metal. A single contact angle, fitted to all pairs, does better, at 0.60. Pairs that reacted in the laboratory were left out, though some are allowed here, such as Ti on MgO. The angle was not scored, and the height and the barrier are unchecked. Three pairs that were found later, on Y₂O₃ and BaTiO₃, were missed by 0.4 to 0.6 J/m², and leave those figures nearly as they are. Only 16 of the listed crystals were compared, so the rest are unchecked, as are films of Sb, Bi and compounds.", "properties": {"work of adhesion": {"bar": "missed, with an error in a change of 0.73 J/m² where at most 0.45 was allowed, and 73% of signs right where 80% were needed", "least_change_taken_as_resolved": "0.8 J/m²"}}, "failed": {"a work of adhesion's change between two substrates": "an error in a change of 0.68 J/m², against a bar of 0.45 and 0.60 for predicting no change"}}, "warnings": ["A barrier below about 1 eV may be no barrier at all, since r²SCAN's Fermi level stops near its own conduction edge, which lies up to 0.8 eV below HSE06's.", "There is no Hubbard U, and no spin unless the metal is a magnet, so electrons that pass to the oxide's cations are poorly described."], "work_of_adhesion_J_per_m2": 1.23, "work_to_part_J_per_m2": 1.23, "work_to_part_before_sides_relax_J_per_m2": 2.51, "work_to_part_by_PET_MAD_J_per_m2": 0.59, "given_back_as_sides_relax_J_per_m2": {"film": 0.07, "ceramic": 1.21}, "contact_angle_degrees": 128, "metal_surface_energy_J_per_m2": 3.24, "ceramic_surface_energy_mean_of_both_faces_J_per_m2": 1.39, "first_layer_above_highest_ceramic_atom_angstrom": 1.5, "first_layer_to_nearest_ceramic_atom": {"Ru–O": {"least_angstrom": 2.07, "mean_angstrom": 2.63, "film_atoms": 12, "film_atoms_near_the_least": 6, "near_means_within_angstrom": 0.35}, "Ru–Na": {"least_angstrom": 2.8, "mean_angstrom": 3.5, "film_atoms": 12, "film_atoms_near_the_least": 2, "near_means_within_angstrom": 0.35}, "Ru–Ta": {"least_angstrom": 2.72, "mean_angstrom": 3.38, "film_atoms": 12, "film_atoms_near_the_least": 4, "near_means_within_angstrom": 0.35}}, "in_the_top_angstrom_of_a_cell_of_the_bare_face": "2 O and 2 Na", "area_angstrom2": 73.1, "film_principal_strains": [0.0081, -0.0392], "angle_as_laid_between_film_shortest_in_plane_bond_and_face_shortest_repeat_degrees": 0.0, "k_mesh": [5, 2, 1], "electron_barrier_with_HSE06_edges_eV": 0.62, "ceramic_HSE06_gap_on_its_mesh_eV": 4.28, "barrier_range_over_the_middle_atoms_eV": 0.65, "barrier_definition": "The bulk's HSE06 conduction edge, lined up on the electrostatic potential at the slab's middle atoms, less the slab's r²SCAN+rVV10 Fermi level. The range is the span of those atoms' line-ups. That span is between single sites of a thin, relaxed slab, and isn't the mean's error. In 173 test designs the innermost atoms alone moved the mean by at most about 0.25 eV.", "bulk_HSE06_and_r2SCAN_edges_seconds_on_16_CPUs": 293, "crystals": ["NaTaO₃ is indexed in Pnma, with a = 5.504 Å, b = 7.742 Å, c = 5.435 Å, as DFT relaxed it. It started from the Crystallography Open Database's entry 2310716, which PET-MAD relaxed first."], "structure_relaxed_by_PET_MAD": {"cell_angstrom": [[0.0, 5.435, 0.0], [-13.458, 0.0, 0.0], [0.0, 0.0, 28.854]], "elements": ["O", "O", "Na", "O", "Ta", "Ta", "O", "Na", "O", "O", "O", "O", "Na", "O", "Ta", "Ta", "O", "Na", "O", "O", "O", "O", "Na", "O", "Ta", "Ta", "O", "Na", "O", "O", "O", "O", "Na", "O", "Ta", "Ta", "O", "Na", "O", "O", "O", "O", "Na", "O", "Ta", "Ta", "O", "Na", "O", "O", "O", "O", "Na", "O", "Ta", "Ta", "O", "Na", "O", "O", "Ru", "Ru", "Ru", "Ru", "Ru", "Ru", "Ru", "Ru", "Ru", "Ru", "Ru", "Ru", "Ru", "Ru", "Ru", "Ru", "Ru", "Ru", "Ru", "Ru", "Ru", "Ru", "Ru", "Ru", "Ru", "Ru", "Ru", "Ru", "Ru", "Ru", "Ru", "Ru", "Ru", "Ru", "Ru", "Ru", "Ru", "Ru", "Ru", "Ru", "Ru", "Ru", "Ru", "Ru", "Ru", "Ru", "Ru", "Ru"], "positions_angstrom": [[-0.742, 2.778, 5.554], [-7.505, 2.394, 5.5], [-2.934, 2.764, 6.199], [-9.87, 4.863, 6.743], [-6.6, 2.755, 6.979], [-13.196, 2.761, 7.012], [-3.122, 0.544, 6.775], [-9.676, 2.643, 6.118], [-5.266, 4.085, 6.868], [-11.685, 1.618, 7.057], [-12.685, 4.512, 7.476], [-5.806, 1.216, 7.7], [-1.227, 0.015, 8.257], [-7.878, 3.179, 8.258], [-4.254, 5.406, 8.034], [-10.954, 5.404, 8.044], [-0.876, 2.278, 8.396], [-7.748, 0.028, 8.475], [-3.192, 3.898, 8.657], [-9.702, 1.158, 8.953], [-10.445, 3.878, 9.247], [-3.39, 1.219, 9.373], [-12.334, 2.703, 10.043], [-5.603, 4.974, 9.793], [-2.276, 2.718, 9.986], [-9.039, 2.717, 9.982], [-12.241, 0.422, 9.888], [-5.39, 2.648, 10.107], [-1.087, 4.294, 10.298], [-7.465, 1.576, 10.545], [-8.147, 4.3, 10.809], [-1.152, 1.541, 11.066], [-10.221, 5.402, 11.314], [-3.418, 3.131, 11.417], [-13.344, 0.009, 11.326], [-6.614, 5.41, 11.314], [-9.976, 2.351, 11.574], [-3.238, 5.446, 11.388], [-12.279, 3.967, 12.002], [-5.198, 1.134, 12.147], [-5.895, 3.872, 12.403], [-12.339, 1.281, 12.557], [-7.923, 2.718, 12.914], [-1.072, 4.987, 13.109], [-11.241, 2.715, 13.279], [-4.556, 2.678, 13.174], [-7.681, 0.489, 13.129], [-0.84, 2.698, 13.184], [-10.159, 4.41, 13.524], [-2.858, 1.661, 13.704], [-3.628, 4.328, 13.916], [-10.024, 1.637, 14.311], [-5.721, 5.368, 14.318], [-12.344, 3.135, 14.727], [-8.84, -0.069, 14.503], [-2.258, 0.062, 14.468], [-5.384, 2.26, 14.76], [-12.252, -0.087, 14.317], [-7.811, 3.825, 14.856], [-0.571, 0.79, 15.481], [-14.703, 4.814, 16.9], [-14.749, 7.574, 16.923], [-16.967, 6.184, 17.004], [-19.169, 4.851, 17.063], [-16.937, 8.949, 16.989], [-19.152, 7.562, 16.869], [-21.407, 6.187, 16.981], [-23.687, 4.869, 17.012], [-21.426, 8.961, 16.88], [-23.651, 7.5, 16.908], [-25.925, 6.195, 17.008], [-25.879, 8.874, 16.855], [-13.99, 6.209, 19.095], [-13.975, 8.908, 19.011], [-16.219, 7.575, 19.061], [-18.489, 6.226, 19.076], [-16.215, 4.84, 19.048], [-18.471, 8.887, 19.064], [-20.703, 7.588, 19.021], [-22.955, 6.213, 19.056], [-20.731, 4.82, 19.066], [-22.948, 8.889, 19.016], [-25.183, 7.576, 19.012], [-25.214, 4.818, 19.048], [-14.71, 4.841, 21.226], [-14.71, 7.558, 21.226], [-16.953, 6.199, 21.226], [-19.196, 4.841, 21.226], [-16.953, 8.917, 21.226], [-19.196, 7.558, 21.226], [-21.439, 6.199, 21.226], [-23.682, 4.841, 21.226], [-21.439, 8.917, 21.226], [-23.682, 7.558, 21.226], [-25.925, 6.199, 21.226], [-25.925, 8.917, 21.226], [-13.963, 6.199, 23.354], [-13.963, 8.917, 23.354], [-16.206, 7.558, 23.354], [-18.449, 6.199, 23.354], [-16.206, 4.841, 23.354], [-18.449, 8.917, 23.354], [-20.692, 7.558, 23.354], [-22.935, 6.199, 23.354], [-20.692, 4.841, 23.354], [-22.935, 8.917, 23.354], [-25.178, 7.558, 23.354], [-25.178, 4.841, 23.354]]}, "structure_relaxed_by_DFT": {"cell_angstrom": [[0.0, 5.435, 0.0], [-13.458, 0.0, 0.0], [0.0, 0.0, 28.854]], "elements": ["O", "O", "Na", "O", "Ta", "Ta", "O", "Na", "O", "O", "O", "O", "Na", "O", "Ta", "Ta", "O", "Na", "O", "O", "O", "O", "Na", "O", "Ta", "Ta", "O", "Na", "O", "O", "O", "O", "Na", "O", "Ta", "Ta", "O", "Na", "O", "O", "O", "O", "Na", "O", "Ta", "Ta", "O", "Na", "O", "O", "O", "O", "Na", "O", "Ta", "Ta", "O", "Na", "O", "O", "Ru", "Ru", "Ru", "Ru", "Ru", "Ru", "Ru", "Ru", "Ru", "Ru", "Ru", "Ru", "Ru", "Ru", "Ru", "Ru", "Ru", "Ru", "Ru", "Ru", "Ru", "Ru", "Ru", "Ru", "Ru", "Ru", "Ru", "Ru", "Ru", "Ru", "Ru", "Ru", "Ru", "Ru", "Ru", "Ru", "Ru", "Ru", "Ru", "Ru", "Ru", "Ru", "Ru", "Ru", "Ru", "Ru", "Ru", "Ru"], "positions_angstrom": [[-0.742, 2.778, 5.554], [-7.505, 2.394, 5.5], [-2.934, 2.764, 6.199], [-9.87, 4.863, 6.743], [-6.6, 2.755, 6.979], [-13.196, 2.761, 7.012], [-3.122, 0.544, 6.775], [-9.676, 2.643, 6.118], [-5.266, 4.085, 6.868], [-11.685, 1.618, 7.057], [-12.685, 4.512, 7.476], [-5.806, 1.216, 7.7], [-1.227, 0.015, 8.257], [-7.878, 3.179, 8.258], [-4.254, 5.406, 8.034], [-10.954, 5.404, 8.044], [-0.876, 2.278, 8.396], [-7.748, 0.028, 8.475], [-3.192, 3.898, 8.657], [-9.702, 1.158, 8.953], [-10.445, 3.878, 9.247], [-3.39, 1.219, 9.373], [-12.334, 2.703, 10.043], [-5.603, 4.974, 9.793], [-2.276, 2.718, 9.986], [-9.039, 2.717, 9.982], [-12.241, 0.422, 9.888], [-5.39, 2.648, 10.107], [-1.087, 4.294, 10.298], [-7.465, 1.576, 10.545], [-8.159, 4.305, 10.784], [-1.152, 1.546, 11.054], [-10.234, 5.398, 11.316], [-3.428, 3.15, 11.391], [-13.342, -0.0, 11.334], [-6.617, 5.409, 11.318], [-9.976, 2.338, 11.561], [-3.223, 5.457, 11.416], [-12.289, 3.951, 11.984], [-5.198, 1.134, 12.131], [-5.91, 3.861, 12.375], [-12.325, 1.267, 12.541], [-7.904, 2.694, 12.924], [-1.075, 5.0, 13.082], [-11.226, 2.702, 13.275], [-4.543, 2.692, 13.154], [-7.681, 0.47, 13.096], [-0.824, 2.695, 13.181], [-10.184, 4.409, 13.495], [-2.863, 1.671, 13.65], [-3.646, 4.35, 13.871], [-9.993, 1.65, 14.295], [-5.724, 5.406, 14.265], [-12.352, 3.105, 14.701], [-8.846, -0.092, 14.477], [-2.277, 0.08, 14.445], [-5.377, 2.29, 14.732], [-12.285, -0.124, 14.273], [-7.795, 3.832, 14.831], [-0.568, 0.811, 15.408], [-14.697, 4.84, 16.869], [-14.738, 7.545, 16.893], [-16.961, 6.178, 16.947], [-19.168, 4.859, 17.006], [-16.928, 8.94, 16.933], [-19.155, 7.565, 16.828], [-21.397, 6.204, 16.934], [-23.682, 4.856, 16.949], [-21.422, 8.957, 16.869], [-23.642, 7.509, 16.873], [-25.921, 6.202, 16.967], [-25.878, 8.875, 16.83], [-13.988, 6.222, 19.065], [-13.975, 8.92, 18.97], [-16.22, 7.572, 19.023], [-18.472, 6.209, 19.018], [-16.213, 4.841, 18.976], [-18.468, 8.91, 19.013], [-20.706, 7.565, 19.006], [-22.947, 6.192, 18.992], [-20.721, 4.852, 19.022], [-22.956, 8.922, 18.99], [-25.186, 7.564, 18.968], [-25.202, 4.844, 19.0], [-14.71, 4.848, 21.143], [-14.71, 7.566, 21.143], [-16.953, 6.207, 21.143], [-19.196, 4.848, 21.143], [-16.953, 8.925, 21.143], [-19.196, 7.566, 21.143], [-21.439, 6.207, 21.143], [-23.682, 4.848, 21.143], [-21.439, 8.925, 21.143], [-23.682, 7.566, 21.143], [-25.925, 6.207, 21.143], [-25.925, 8.925, 21.143], [-13.963, 6.207, 23.271], [-13.963, 8.925, 23.271], [-16.206, 7.566, 23.271], [-18.449, 6.207, 23.271], [-16.206, 4.848, 23.271], [-18.449, 8.925, 23.271], [-20.692, 7.566, 23.271], [-22.935, 6.207, 23.271], [-20.692, 4.848, 23.271], [-22.935, 8.925, 23.271], [-25.178, 7.566, 23.271], [-25.178, 4.848, 23.271]]}, "run_times": ["search of a film's placings with PET-MAD (108 atoms): 219 s on 16 vCPUs (AMD EPYC).", "r²SCAN+rVV10 relaxation of a slab, 5 runs (48 to 108 atoms): 75 to 713 s each on 16 vCPUs (AMD EPYC, Intel Xeon).", "r²SCAN+rVV10 levels of a slab (108 atoms): 80 s on 16 vCPUs (AMD EPYC)."]}